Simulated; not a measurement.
{"formula": "RbAu(SeO4)2", "space_group": "C2/m", "property": "electric field gradients and quadrupole couplings", "method": {"name": "r²SCAN", "program": "dft", "known_error": "These runs use's own PAW data, which differ from the ground state's."}, "notes": ["The gradients are for atoms at rest. Vzz is the tensor's principal value of largest size. A coupling is the size of eQVzz/h, for the isotope's tabulated quadrupole moment Q (Stone, IAEA, INDC(NDS)-0833, 2021). A site's number counts its element's sites in the structure's order.", "Spin–orbit coupling is left out, which can move the gradients at and beside Au. In our tests it moved some heavy elements' by next to nothing, and Bi's in Bi₂Se₃ by over half.", "The remaining notes are on the crystal's structure and ground state.", "In our tests on compounds of Rh, Ir, Pd, Pt or Au with oxygen or a halogen, the gap in r²SCAN was typically 30 to 50% narrower than HSE06's, which may itself be too wide."], "caution": "Some of these results are doubtful; see the notes after them.", "values": {"sites": {"Rb": {"Vzz_1e21_V_per_m2": 5.25, "asymmetry": 0.04, "isotope": "87Rb", "quadrupole_coupling_size_MHz": 17.0, "highest_NQR_line_MHz": 8.48}, "Au": {"Vzz_1e21_V_per_m2": -5.32, "asymmetry": 0.25, "Vzz_axis": "at 66° to its shortest bond (to O)", "isotope": "197Au", "quadrupole_coupling_size_MHz": 70.4, "highest_NQR_line_MHz": 35.5}, "Se": {"Vzz_1e21_V_per_m2": -12.0, "asymmetry": 0.47}, "O1": {"Vzz_1e21_V_per_m2": 18.0, "asymmetry": 0.06, "isotope": "17O", "quadrupole_coupling_size_MHz": 11.1, "highest_NQR_line_MHz": 3.34}, "O2": {"Vzz_1e21_V_per_m2": 18.1, "asymmetry": 0.02, "isotope": "17O", "quadrupole_coupling_size_MHz": 11.2, "highest_NQR_line_MHz": 3.36}, "O3": {"Vzz_1e21_V_per_m2": 16.5, "asymmetry": 0.96, "isotope": "17O", "quadrupole_coupling_size_MHz": 10.2, "highest_NQR_line_MHz": 2.71}}}, "structure": {"cell": {"a": 10.772, "b": 5.27, "c": 7.485, "beta": 116.6}, "sites": [["Rb", "2a", 0, 0, 0], ["Au", "2d", 0, 0.5, 0.5], ["Se", "4i", 0.1991, 0, 0.6552], ["O", "4i", 0.1739, 0, 0.4264], ["O", "4i", 0.3557, 0, 0.8302], ["O", "8j", 0.117, 0.2486, 0.7062]], "relaxed_in": "r²SCAN", "starting_structure": "a measured one from the Crystallography Open Database"}, "ground_state": {"method": "r²SCAN", "program": "dft", "energy_above_hull_meV_per_atom": 0, "magnetic_order": "none"}, "notes_on_the_results": {"notes": ["By Löwdin's projections in the DFT code, Au's d orbitals hold 8.96 electrons, and dxy + dx²−y² − (dxz + dyz)/2 − dz² is −0.37, with z along the axis of Vzz. These counts move charge from anions to cations, so they compare only between sites with like neighbours, and to about 0.03 electron. A positive imbalance makes Vzz more positive, but uneven p orbitals, which aren't counted, often outweigh it.", "The gradient at Au is less sure than the known error says. Those of linear gold(I) were 11 to 38% too small, and those of square-planar gold(III) up to 1.9 mm/s off, most of all where the measured one is near zero.", "Where the asymmetry is near 1, Vzz's sign and axis say little."]}, "run_times": {"this_property": ["r²SCAN single point with electric field gradients (12 atoms, 192 k-points): 21 s on 4 vCPUs (Intel Xeon).", "r²SCAN single point (12 atoms, 192 k-points): 17 s on 4 vCPUs (AMD EPYC).", "Together these used 2.5 vCPU-minutes."]}}